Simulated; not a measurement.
{"formula": "KF", "space_group": "Fm-3m", "property": "a first look at the mean thermal expansion and, from orthorhombic up, each axis's", "method": {"name": "quasi-harmonic phonons in a learned potential, starting from the crystal as relaxed in r²SCAN", "program": "the learned potential PET-MAD", "settings": {"potential": "PET-MAD"}, "run_in": "PET-MAD", "by_quantity": ["bulk modulus: PET-MAD, Reuss's bound at 300 K, on a structure that the potential relaxed and DFT didn't", "Grüneisen parameter, linear thermal expansion: PET-MAD, quasi-harmonic to first order, on a structure that the potential relaxed and DFT didn't, at 300 K", "heat capacity: PET-MAD, quasi-harmonic to first order, at constant pressure, on a structure that the potential relaxed and DFT didn't, at 300 K"], "in_general": "The potential, not DFT, relaxes the crystal, whose phonons are calculated with it pulled and pushed. Grüneisen's relation gives the expansion, at the volume of 0 K. A potential's phonons can change erratically with strain. Which axis expands most is often wrong. The potential gives the forces and stresses. Our own scripts relax the crystal and take its compliance and force constants by finite differences, phonopy interpolates those, and the scripts sum over the modes.", "caveats": ["This first-order formula was chosen here over the full quasi-harmonic one because it matched measured expansions better, and this crystal may have been among those compared."]}, "values": {"mean_linear_thermal_expansion_at_300_K_by_a_learned_potential_in_10⁻⁶/K": 27.7, "mean_linear_thermal_expansion_from_300_to_1000_K_by_a_learned_potential_in_10⁻⁶/K": null, "mean_Grüneisen_parameter_at_300_K_by_a_learned_potential": 1.38, "thermal_pressure_coefficient_at_300_K_by_a_learned_potential_in_MPa/K": 2.82, "Reuss_bulk_modulus_at_300_K_by_a_learned_potential_in_GPa": "31.6 (and 35.5 at 0 K without vibrations)", "heat_capacity_at_constant_pressure_at_300_K_by_a_learned_potential_in_J/(K·mol_of_atoms)": 24.3, "thermal_expansion_along_a_at_300_K_by_a_learned_potential_in_10⁻⁶/K": 27.7, "thermal_expansion_along_b_at_300_K_by_a_learned_potential_in_10⁻⁶/K": 27.7, "thermal_expansion_along_c_at_300_K_by_a_learned_potential_in_10⁻⁶/K": 27.7}, "structure": {"cell": {"a": 5.318}, "sites": [["K", "4a", 0, 0, 0], ["F", "4b", 0.5, 0.5, 0.5]], "relaxed_in": "r²SCAN", "starting_structure": "a measured one from the Crystallography Open Database"}, "notes_on_the_results": {"notes": ["Thermal expansion, quasi-harmonic to first order, in the learned potential PET-MAD, which learned r²SCAN. The potential itself relaxed the crystal, to 18.80 Å³ per atom, and every value here is for that structure, which DFT didn't relax. The phonons are on a dense mesh, with the crystal pulled and pushed a little. It leaves out electrons, spins, defects, melting and other changes of phase, and any anharmonicity beyond the modes' shift with strain.", "At 300 K the mean linear coefficient is 27.7 × 10⁻⁶/K. The mean coefficient is 17.1 at 100 K, 25.5 at 200 K, 28.5 at 400 K and 28.9 at 500 K. By 700 K its mean length has changed by over 1.7%, beyond which this first-order theory isn't trusted. At face value, and if the crystal stays solid, it gives an average of 29.1 from 300 to 1000 K, which isn't counted as a result. The modes and the stiffness are kept as at 0 K, so a real crystal's coefficient usually rises further when hot.", "At 300 K the coefficient is the mean Grüneisen parameter, 1.38, times the heat capacity, 2.05 J/(K cm³), over three times the bulk modulus, 33.9 GPa by Reuss's bound, all at the volume that zero-point motion gives at 0 K. The first two multiply to the thermal pressure coefficient, by which the pressure rises at fixed volume: 2.82 MPa/K.", "The lowest third of the modes, at 106 cm⁻¹ on average and with 80% of their kinetic energy on K, have a Grüneisen parameter of 0.78, and add 5.4 × 10⁻⁶/K to the mean coefficient. For the middle third (175 cm⁻¹, 52% on F) those are 1.58 and 10.6, and for the highest (226 cm⁻¹, 78% on F) 1.81 and 11.7.", "Zero-point motion changes the static crystal's volume by +1.16%, and warming to 300 K by a further +1.68%. That takes the bulk modulus from the static crystal's 35.5 GPa to 31.6. The heat capacity at 300 K is 23.5 J/(K·mol of atoms) at constant volume, and 24.3 at constant pressure."]}, "run_times": {"this_calculation": ["The learned potential PET-MAD, relaxation (2 atoms): 11 s on 4 vCPUs (AMD EPYC).", "The learned potential PET-MAD, relaxation, and quasi-harmonic phonons in supercells (2-atom unit cell): 32 s on 4 vCPUs (AMD EPYC).", "Together these used 2.9 vCPU-minutes."]}}